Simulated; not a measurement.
{"formula": "Ti4N3S", "space_group": "P6_3/mmc", "property": "orbital make-up of the electronic states", "method": {"name": "r²SCAN, with Löwdin's projections of the states", "program": "our DFT code", "known_error": "In our tests on 61 crystals, our DFT code and VASP agreed within 0.05 eV on a centre and 1 point on a share nine times in ten, but another choice of orbitals often changes a share by 10 to 60% of itself, and typically moves a centre by 0.1 eV, or by 0.3 for an early metal's d and 0.7 for a metal's p."}, "notes": ["Our DFT code projects the states on free atoms' orbitals, made orthogonal by Löwdin's method, and our own script averages over energy, so counts and shares are approximate.", "A shell's centre is the mean energy of the middle 80% of its filled states, over all its element's atoms, and its marks are the means around their 10% and 90% points. Its count includes its share of the bonds, so a formally empty shell has one too.", "What a shell has below the lowest energy that is counted, as in the 2s bands of N, O and F, is left out, so its count can be short.", "Energies are from the Fermi level, and states are counted down to −12 eV. A shell may have gaps between its marks, so its centre is a mean and needn't be a level. Weight in a distant band can pull a mark far out, and the centre too.", "Densities of states are of both spins, and are converged to about 5%, except beside narrow peaks and in dips. Those at the Fermi level are averaged over about 0.1 eV, so beside a steep edge they take in its tail.", "The rest of the states lies in shells that aren't named, such as most elements' outer s, or in no orbital, as between the atoms. Most metals' empty p shells aren't projected on, so their neighbours' counts and shares take in part of that weight."], "structure": {"cell": {"a": 3.076, "c": 20.908}, "sites": [["Ti", "4e", 0, 0, 0.1679], ["Ti", "4f", "1/3", "2/3", 0.0594], ["N", "2a", 0, 0, 0], ["N", "4f", "1/3", "2/3", 0.6143], ["S", "2c", "1/3", "2/3", 0.25]], "relaxed_in": "r²SCAN", "starting_structure": "a calculated one from the Open Quantum Materials Database"}, "values": {"filled_shells": {"Ti 3d": {"electrons_per_atom": 2.6, "centre_eV": -3.68, "lower_mark_eV": -6.8, "upper_mark_eV": -0.5}, "N 2p": {"electrons_per_atom": 4.2, "centre_eV": -5.61, "lower_mark_eV": -7.2, "upper_mark_eV": -3.9}, "S 3p": {"electrons_per_atom": 4.6, "centre_eV": -5.7, "lower_mark_eV": -7.8, "upper_mark_eV": -3.2}}, "states_at_the_fermi_level_per_eV_per_atom": 0.39, "mean_states_per_eV_per_atom_in_ranges_from_the_fermi_level": {"−1.5 to 0 eV": 0.33, "−0.3 to 0 eV": 0.33, "0 to 0.3 eV": 0.48, "0 to 1.5 eV": 0.8}, "shares_at_the_fermi_level_percent": {"Ti 3d": 88, "N 2p": 7, "S 3p": 3, "the rest": 3}, "states_at_the_fermi_level_per_eV_per_atom_of_its_element": {"Ti 3d": 0.68, "N 2p": 0.07, "S 3p": 0.089}}, "ground_state": {"method": "r²SCAN", "program": "our DFT code", "energy_above_hull_meV_per_atom": 51, "magnetic_order": "none"}, "notes_on_the_results": {"notes": ["Within 1.5 eV of the Fermi level the density of states, per eV and atom and averaged over about 0.1 eV, is highest (1.40) at the upper end of that range. Within 1.5 eV of the Fermi level it is lowest (0.19) at −0.45 eV."]}, "run_times": {"this_property": ["Our DFT code, r²SCAN single point with density of states (16 atoms, 507 k-points, 2,500-point k-mesh for the density of states): 20 s on 16 vCPUs (AMD EPYC)."]}}